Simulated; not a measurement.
{"formula": "WMoTe2Se2", "space_group": "P3m1", "property": "Bader charges", "method": {"name": "r²SCAN+rVV10, with Bader's analysis of the density", "program": "our DFT code", "known_error": "In our tests on over 100 crystals, our DFT code's and VASP's mean charges of an element differed by 0.01 e in the median, and by about 0.3 e at most, in perchlorates, where our DFT code's match a calculation with all the electrons."}, "notes": ["Sites are numbered by element in the order of the structure's list, and are given only where an element's atoms differ by 0.05 e or more.", "A Bader charge is not an oxidation state: in a salt it's usually smaller, and in an alloy it also counts how the atoms share the space.", "Our own script averages the atoms' charges, and gives any maximum of the density on a bond between two like atoms of a non-metal or metalloid to those atoms.", "The values leave out spin–orbit coupling.", "The remaining notes are on the crystal's structure and ground state.", "The ground state's two gaps alone don't show whether spin–orbit coupling has inverted the bands.", "With spin–orbit coupling a gap in r²SCAN+rVV10 is usually too narrow, unless the bands are inverted, so it needn't be nearer the real one than the gap without."], "caution": "The crystal's structure or ground state is in some doubt; see the notes after the results.", "values": {"mean_charges_e": {"W": 0.95, "Mo": 0.86, "Te": -0.32, "Se": -0.59}, "charges_of_unlike_sites_e": {"W1": 1.2, "W2": 0.69, "Mo1": 1.1, "Mo2": 0.63, "Se1": -0.61, "Se2": -0.56, "Se3": -0.56, "Se4": -0.61}, "mean_basin_volumes_Å3": {"W": 15.5, "Mo": 15.0, "Te": 28.6, "Se": 25.2}}, "structure": {"cell": {"a": 3.415, "c": 27.351}, "sites": [["W", "1a", 0, 0, 0], ["W", "1b", "1/3", "2/3", 0.2505], ["Mo", "1a", 0, 0, 0.5], ["Mo", "1b", "1/3", "2/3", 0.7495], ["Te", "1a", 0, 0, 0.1829], ["Te", "1a", 0, 0, 0.3181], ["Te", "1a", 0, 0, 0.6821], ["Te", "1a", 0, 0, 0.8169], ["Se", "1b", "1/3", "2/3", 0.0595], ["Se", "1b", "1/3", "2/3", 0.4407], ["Se", "1b", "1/3", "2/3", 0.5593], ["Se", "1b", "1/3", "2/3", 0.9405]], "relaxed_in": "r²SCAN+rVV10", "starting_structure": "a calculated one from the Alexandria database"}, "ground_state": {"method": "r²SCAN+rVV10", "program": "our DFT code", "energy_above_hull_meV_per_atom": 53, "magnetic_order": "none"}, "notes_on_the_results": {"notes": ["The remaining notes are on the crystal's structure and ground state.", "Another structure of this formula, one from the Materials Project in space group P-3m1, lies 18 meV per atom below the crystal.", "In r²SCAN+rVV10, a gap as narrow as this crystal's is often half the real one, or less."]}, "run_times": {"this_property": ["Our DFT code, r²SCAN+rVV10 single point with Bader charges (12 atoms, 144 k-points): 93 s on 4 vCPUs (Intel Xeon)."]}}